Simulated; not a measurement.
{"formula": "CoPdO2", "space_group": "R-3m", "property": "vacancy", "of": {"defect": "O vacancy", "charge": 0}, "method": {"name": "r²SCAN+U (U = 2.3 eV on Co) supercell, relaxed in a fixed cell", "program": "dft"}, "notes": ["It is in a supercell of 72 atoms that repeats every 9.3 Å.", "The crystal is a metal, so the vacancy's electrons weren't started on chosen atoms, where a U might hold them.", "With a U, the energy of elemental O has a shift that is fitted to measured formation enthalpies.", "In the compound the chemical potential of O is at most its element's, and wherever it is lower, the vacancy costs less by as much."], "caution": "The crystal's structure or ground state is in some doubt; see the notes after the results.", "values": {"formation_energy_with_its_atom_put_in_its_element_eV": 4.17, "the_same_with_no_atom_moved_eV": 4.41, "element_as": "O₂'s fitted energy", "change_of_net_moment_muB": 0.0}, "structure": {"cell": {"a": 2.829, "c": 17.763}, "sites": [["Co", "3a", 0, 0, 0], ["Pd", "3b", 0, 0, 0.5], ["O", "6c", 0, 0, 0.3877]], "relaxed_in": "r²SCAN+U (U = 2.3 eV on Co)", "starting_structure": "a calculated one from the Materials Project"}, "ground_state": {"method": "r²SCAN+U", "program": "dft", "energy_above_hull_meV_per_atom": 0, "magnetic_order": "none"}, "notes_on_the_results": {"notes": ["Relaxing moves the nearest atoms: 3 Co by 0.04 Å inwards on average; 1 Pd by 0.26 Å inwards.", "A learned potential (PET-OMat) gave DFT its first guess, and found no other low minimum by pushing the atoms around this vacancy.", "Low-spin Co may turn high-spin when it takes an electron. No run began with that state, which might be lower.", "The remaining notes are on the crystal's structure and ground state.", "The crystal comes out as a metal with its U, which suits insulators: a U favours moments, and an order of charges or orbitals that would open a gap can be missed."]}, "run_times": {"this_property": ["The learned potential PET-OMat, relaxations of a supercell with a vacancy (71 atoms, 1 defect position): 36 s on 16 vCPUs (Intel Xeon).", "r²SCAN+U relaxation in a fixed cell, 2 runs (3×3×3 k-mesh, 4 steps): 5.5 min (71 atoms) and 7.0 min (72 atoms) on 16 vCPUs (AMD EPYC).", "r²SCAN+U single point, 4 runs: from 28 s (4 atoms, 4,410 k-points) to 18 min (71 atoms, 3×3×3 k-mesh, spin-polarised) on 16 vCPUs (AMD EPYC), summing to 31 min.", "r²SCAN+U single point (4 atoms, 486 k-points): 25 s on 4 vCPUs (Intel Xeon).", "r²SCAN+U single point (71 atoms, 245 k-points): 16 min on 32 vCPUs (AMD EPYC).", "Together these used 20 vCPU-hours.", "Its runs, timed or not, include those on the perfect crystal, but not any shared ones behind its element's energy."]}}